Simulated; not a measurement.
{"formula": "Na3DyCl6", "space_group": "P2_1/c", "property": "point defect", "of": {"defect": "Mg on Dy's site"}, "method": {"name": "DD-RSH-CAM supercell at one k-point, with the atoms held where r²SCAN+rVV10 left them after a search in PBEsol, and corrected for its size", "program": "VASP 6.6.1, with our DFT code for the band gap and the permittivities, and pydefect 0.10.1 for the correction", "known_error": "Four deep acceptors' levels were 0.4 to 1.2 eV deeper than measured."}, "notes": ["Charges from +1 to −1 were calculated, in a supercell of 60 atoms whose images lie 9.9 Å apart. There, at one mean-value k-point, away from Γ, VASP relaxed twelve defect structures with PBEsol, and then, with r²SCAN+rVV10, the best at each charge that the defect held. A relaxation stops, often at its first step in the second functional, once it is predicted to gain under 4 meV more in the first or 8 meV in the second, and that gain is counted. One that runs out of steps may have up to 50 meV left. The size correction (after Kumagai and Oba) uses a static permittivity taken as 7 to 40 by axis. In our DFT code's perturbation theory with r²SCAN a polar vibration is too near zero in frequency to fix the permittivity, and that vibration is taken as real and very soft.", "This Mg has no valence electron left to give once the defect's charge is −1, so at +1 the further holes are on the host's atoms. Only the nearest neighbours are listed, so longer bonds may be left out.", "The remaining notes are on the crystal's structure and ground state.", "Dy is calculated as trivalent, with its 4f electrons held in the core, so their moment and levels are left out. Its PAW file is pslibrary's, regenerated with an added f projector that was set by agreement with VASP.", "The gap in r²SCAN+rVV10 is usually too narrow, but the 4f levels that are left out, above all Pr's and Tb's, can really lie inside a wide gap, and make the real one narrower still."], "caution": "Some of these results are doubtful; see the notes after them.", "values": {"host_band_gap_eV": 8.88, "stable_charges": [1, -1], "transition_levels": [{"charges": "+1/-1", "above_valence_band_eV": 2.37, "below_conduction_band_eV": 6.51}]}, "structure": {"cell": {"a": 6.7, "b": 7.226, "c": 11.932, "beta": 122.89}, "sites": [["Na", "2a", 0, 0, 0], ["Na", "4e", 0.2077, 0.0882, 0.7418], ["Dy", "2d", 0.5, 0, 0.5], ["Cl", "4e", 0.1114, 0.1802, 0.4313], ["Cl", "4e", 0.2518, 0.6917, 0.4205], ["Cl", "4e", 0.4052, 0.0625, 0.2576]], "relaxed_in": "r²SCAN+rVV10", "starting_structure": "a measured one from the Crystallography Open Database"}, "ground_state": {"method": "r²SCAN+rVV10", "program": "our DFT code", "energy_above_hull_meV_per_atom": 7, "magnetic_order_without_4f_moments": "none"}, "notes_on_the_results": {"notes": ["VASP then ran DD-RSH-CAM on four of the defect's structures and on the perfect cell, with the atoms held. Those are the states that were stable in r²SCAN or might become so, and the hybrid hasn't tested any other charge. The valence-band top is the perfect cell's highest level, moved by r²SCAN's step from its k-point to the true top, and the gap of 8.9 eV is DD-RSH-CAM's by our DFT code. The 4f electrons of Dy are held in the core, so any band edge, level or trapping that they would bring is left out. DD-RSH-CAM's share of exact exchange falls from 100% at short range to 37% at long range, which is the inverse of the crystal's electronic permittivity, and is half way between at 0.4 Å.", "As the Fermi level rises through the gap, the defect's charge goes from +1 to −1. (+1/−1) lies 2.37 eV above the valence-band top and 6.51 eV below the conduction-band bottom. It takes more than one electron at once (negative U), and there the charge 0 lies 0.18 eV higher.", "Counting from the valence-band top, the study from r²SCAN+rVV10's energies, in HSE06's gap of 6.8 eV, has (+1/0) unsettled at 0.16 eV; (0/−1) at 1.96 eV. That puts (0/−1) 4.80 eV below HSE06's conduction-band bottom. That study's energy at a charge of 0 isn't plain r²SCAN's, whose self-interaction tends to spread a carrier. The trapped hole's energy is taken from its orbital, as calculated in the same structure without that carrier.", "At a charge of −1, it has 6 Cl at 2.49 to 2.55 Å, where Dy had 6 Cl at 2.61 to 2.64 Å. At a charge of +1, it has 5 Cl at 2.31 to 2.53 Å, where Dy had 6 Cl at 2.61 to 2.64 Å (of which 1 Cl is now 4.02 Å away), and lies 0.6 Å off the site, and one Cl atom has moved 3.0 Å off its site, and two Cl have formed a bond of 2.12 Å.", "At a charge of +1, DD-RSH-CAM leaves a force of 1.7 eV/Å, net of any in the perfect cell, on an atom, so that state might gain up to some tenths of an eV by relaxing. With self-interaction taken out, the study in r²SCAN traps a hole 1.96 eV from the valence-band top, at a charge of 0. Methods can differ by half an eV or more on such a carrier, even on one structure.", "At a charge of −1 at least one starting structure didn't settle, or rearranged the whole cell, and is left out."]}, "run_times": {"this_property": ["Our DFT code, r²SCAN DFPT permittivity and Born charges with their ground state (20 atoms, 24 k-points, 96-point k-mesh for the field's response in a reduced basis): 3.2 min on 16 vCPUs (AMD EPYC).", "Our DFT code, RPA@r²SCAN dielectric matrix at one q-point with its ground state (20 atoms, 2 k-points, 2,024 empty bands, 150 eV screening cutoff): 3.4 min on 16 vCPUs (Intel Xeon).", "Our DFT code, DD-RSH-CAM single point (20 atoms, 12 k-points): 52 s on 16 vCPUs (AMD EPYC).", "Our DFT code, DD-RSH-CAM's screened stand-in single point with band energies (20 atoms, 12 k-points, bands at 3 k-points): 2.6 min on 16 vCPUs (Intel Xeon).", "Our DFT code, r²SCAN single point (20 atoms, 24 k-points): 13 s on 4 vCPUs (Intel Xeon).", "Our DFT code, r²SCAN single point (20 atoms, 90 k-points): 13 s on 16 vCPUs (Intel Xeon).", "Our DFT code, r²SCAN single point with band energies, 2 runs (20 atoms, 24 k-points): 7 s (bands at 51 k-points) and 10 s (bands at 24 k-points) on 16 vCPUs.", "Our DFT code, r²SCAN single point with band energies (20 atoms, 40 k-points, bands at 4 k-points): 23 s on 4 vCPUs (Intel Xeon).", "Our DFT code, HSE06 single point with band energies (20 atoms, 12 k-points, bands at 3 k-points): 85 s on 16 vCPUs (Intel Xeon).", "Our DFT code, r²SCAN DFPT Γ-point phonons, permittivity and Born charges with their ground state (20 atoms, 24 k-points, 96-point k-mesh for the field's response in a reduced basis): 10 min on 16 vCPUs (Intel Xeon).", "pydefect, finite-size charge corrections, 22 runs: 2 to 3 s each on 4 vCPUs (AMD EPYC), summing to 58 s.", "Its runs, timed or not, include those on the perfect crystal, and the semilocal search for the defect's structures."]}}